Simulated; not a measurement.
{"fragment": "SiH4", "formula": "SiH4", "covered_by": "Me-amd*, 4 in the cell, or 2.5 a nm²", "abbreviations": {"Me-amd": "N,N'-dimethylacetamidinate, C4H9N2"}, "face": "Ir(111)", "about": "Part of a network of reactions for the thermal atomic layer deposition of Ir on itself. The slab was cut from the crystal at rev-vdW-DF2's lattice (a = 3.859 Å), and is 11.1 Å thick, with its lowest 67% of atoms held. In rev-vdW-DF2's tests of this slab with Cl, CO and an adatom, a finer k-mesh than the energies' moved an energy of adsorption by up to 0.02 eV (1.0%), a wider cell (where the site was the same) by 0.05 eV (2.3%), and more held layers by 0.06 eV (2.9%), where the percentages are of those energies' mean size.", "method": "Plane-wave PAW DFT in our DFT code. rev-vdW-DF2 made the structures and vibrations, from starts that learned potentials proposed, and r²SCAN+rVV10, optB88-vdW and RPBE are single points on those structures. optB88-vdW is close kin to rev-vdW-DF2, so their agreement shows little. RPBE has no dispersion, so it binds large fragments too weakly, to the slab and to each other. A star marks what is adsorbed. Energies are electronic, with no zero-point energy unless they say so. PET-MAD ran with D3 dispersion. The slab is Ir150, with its lowest 100 atoms held, in a cell of 1.61 nm² by 30 Å, with a dipole correction. Its k-mesh is 2×2 shifted for structures and 3×3 shifted for energies, which are extrapolated from a Gaussian smearing of 0.2 eV. Each energy had a search for lower electronic states. rev-vdW-DF2's also tested for a magnet, and the other methods have spin only where it found one. In a bond or a structure the slab's atoms are marked (s) and the layer's (l), and z is from the slab's highest atom under the layer alone. Atoms count as bonded within 1.22 times the sum of their covalent radii plus 0.1 Å, and hollows of different stacking aren't told apart. Wavenumbers are with the slab held still, so by the reduced mass the stretch of a bond to one of its atoms is too low, by up to about half where that atom is much the lighter. The layer is held still too, so the stretch of a heavy atom's bond to one of its light atoms can be several times too low. The layer's copies are spectators, and whatever the equation names is added to them. Every structure has that same count, which stay whole on the slab but are arranged anew, and its energy is taken against the layer alone, as its own search arranged it, which needn't be the lowest way. What is added can squeeze the spectators into the rest of a small cell, which can cost more than on a wide face at this coverage. Only a metal atom that is added, bare or in a complex, may bond to spectators, and not if one of its ligands is their like. Any other bond to one counts as another species, and so as another step. Whether such a layer would form, or last at a process's temperature, isn't tested here.", "the_layer_alone_in_rev-vdW-DF2": {"copies_by_their_bonds": {"N to 1 Ir (×2)": 4}}, "known_errors": ["Against 9 binding energies of H, O and small molecules on Ru, Rh and Ir, derived from measurements, the mean absolute error was 0.33 eV (29% of the mean size) in rev-vdW-DF2, 0.49 (43%) in r²SCAN+rVV10, 0.33 (29%) in optB88-vdW and 0.29 (25%) in RPBE. In rev-vdW-DF2, all of them were too strong. RPBE's error is mostly that of NH₃ and two alkanes, which it binds too weakly or not at all. In rev-vdW-DF2, 7 differences between them of over 0.2 eV (0.61 on average) were 25% off, and 100% had the right sign. So rev-vdW-DF2 missed our pass mark (0.2 eV and 25%, with differences under 50% off and 85% right in sign). Trends between faces are barely tested. No measured case had a halogen, a precursor or a large ligand, or was on Mo or a compound.", "That check is of clean faces. Among spectators only two values were checked, water's binding among O on Ru and CO's barrier to burning among O on Rh (with 0.44 of a layer, against the measured 0.5), and the mean absolute error was 0.18 eV (20% of the mean size) in rev-vdW-DF2, 0.33 (37%) in r²SCAN+rVV10, 0.18 (21%) in optB88-vdW and 0.27 (30%) in RPBE. These are too few for a pass.", "A lower arrangement may exist. A fragment that is no step's reactant has seldom had such a start.", "Of 161 random states and tops on covered faces, a search twice as long from another seed found one lower by over 0.1 eV for 29 (18%), by 1.12 eV at most, and only a higher one for 25. It found one for 1 of the 2 that had none.", "In 14 random cases with no spin in the narrower cells, VASP's r²SCAN+rVV10 gave the saddles' heights over their two ends within 0.008 eV of this program's on average (1.0% of their mean size), and 0.04 eV at worst."], "search": "The learned potential PET-MAD relaxed 56 starts, and then 32 changes to the lowest. The starts brought the free molecule down onto the layer or into a hole in it, so a lower form may lie behind a barrier. Some were set aside, as it broke up (35 starts). Another learned potential relaxed the lowest again. DFT relaxed 2 of the proposed structures.", "reaction": "SiH4(g) → SiH4*", "its_energy_eV": {"covered": {"rev-vdW-DF2": -0.27, "r²SCAN+rVV10": -0.3, "optB88-vdW": -0.37, "RPBE": 0.23, "range": "0.60 eV, 205% of their mean size (0.10 eV without RPBE)", "signs": "differ, but only by RPBE's"}}, "entrance": "PET-MAD pressed the molecule through the layer onto the slab and lifted it off in several ways, and DFT relaxed only the highest point of the lowest one or two, with the height of its centre held and springs that keep its bonds from stretching far, which can raise it. A point whose layer then moved by over 0.8 Å is passed over, so the easiest way in may be lower. It lay 5.4 Å from the slab, and at -0.16 eV against the free molecule in rev-vdW-DF2. So no clear barrier over the gas was seen, but the potential may hide one further in. The layer moved by up to 0.3 Å in that relaxation, so a point further in may lie higher.", "in_rev-vdW-DF2": {"bonded": "it lies clear of the slab", "bonds_to_the_slab_Å": "none, and the nearest contact is 3.45 Å", "own_bonds_Å": {"Si1–H2": 1.5, "Si1–H3": 1.49, "Si1–H4": 1.49, "Si1–H5": 1.5}, "bader_charge_e": -0.01, "bader_charges_e": {"Si1": 2.6, "H2": -0.67, "H3": -0.63, "H4": -0.66, "H5": -0.66}, "work_function_eV": {"the_layer_alone": 3.1, "with_it": 3.2}, "wavenumbers_cm-1": "40 53 76 127 157 180 866 876 879 942 945 2143 2149 2159 2173", "to_the_nearest_spectators_Å": ["Si1–H(l) 2.76", "Si1–H(l) 3.14", "H5–H(l) 3.30"], "structure_Å": "Si1 0.00 0.00 4.50; H2 1.29 0.00 5.25; H3 0.24 0.23 3.05; H4 -0.88 1.07 5.07; H5 -0.66 -1.33 4.72; H(l) -2.35 -0.19 3.06; H(l) 2.17 2.18 3.85; H(l) -1.27 -4.43 3.78"}, "notes": ["On the clean face it relaxed to SiH* + 3 H*.", "Some of the clean face's values are from a cell of another width."], "doubts": ["Some of these results are doubtful; see the notes after them."], "notes_on_the_results": {"doubts": ["SiH4* has a pose 1.74 eV lower in rev-vdW-DF2 that counts as broken, though its Si–H distance is only 1.98 Å, so its energy depends on where a bond is taken to end.", "In rev-vdW-DF2 1 of 2 starts of SiH4* didn't stay as they were. The lowest of those became SiH2* + 2 H*, 1.74 eV below the given state, which may be short-lived.", "On PET-MAD 35 of 56 starts of SiH4* broke up, so it may split where it reaches the slab, as most of those starts put it in a ready hole in the layer. Its state is only the lowest that stayed whole."]}, "run_times": ["a search for a fragment's layers with the learned potential PET-MAD (270 atoms): 10,262 s on 16 vCPUs (AMD EPYC).", "anneals by molecular dynamics, and relaxations with a learned potential, and not DFT (210 atoms): 48 s on one shared H100.", "relaxations with a learned potential, and not DFT, 2 runs (210 to 215 atoms): 1 s each on one shared H100.", "rev-vdW-DF2 relaxation of a slab in our DFT code, 6 runs (210 to 215 atoms): 426 to 1,269 s each on 16 vCPUs (AMD EPYC, Intel Xeon).", "rev-vdW-DF2 single point on a slab in our DFT code, with a search for lower electronic states, 4 runs (210 to 215 atoms): 819 to 2,000 s each on 32 vCPUs (AMD EPYC, Intel Xeon).", "a search for a fragment's poses with the learned potential PET-MAD (155 atoms): 454 s on 16 vCPUs (AMD EPYC).", "a search for a fragment's poses among spectators with the learned potential PET-MAD (215 atoms): 2,743 s on 16 vCPUs (Intel Xeon).", "r²SCAN+rVV10 single point on a slab in our DFT code, with a search for lower electronic states, 4 runs (210 to 215 atoms): 423 to 1,000 s each on 32 vCPUs (AMD EPYC, Intel Xeon).", "optB88-vdW single point on a slab in our DFT code, with a search for lower electronic states, 4 runs (210 to 215 atoms): 130 to 210 s each on 32 vCPUs (AMD EPYC, Intel Xeon).", "RPBE single point on a slab in our DFT code, with a search for lower electronic states, 4 runs (210 to 215 atoms): 121 to 217 s each on 32 vCPUs (AMD EPYC, Intel Xeon).", "rev-vdW-DF2 single point on a slab in our DFT code, with a search for lower electronic states, 2 runs (210 atoms): 254 to 264 s each on 16 vCPUs (Intel Xeon).", "rev-vdW-DF2 force constants of an adsorbate by finite differences in our DFT code (215 atoms): 1,845 s on 16 vCPUs (AMD EPYC).", "rev-vdW-DF2 relaxation with a molecule's height held in our DFT code, with the learned potential PET-MAD choosing the steps, 2 runs (215 atoms): 677 to 808 s each on 16 vCPUs (Intel Xeon)."]}